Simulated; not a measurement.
{"formula": "C12H14Cl2", "space_group": "P2_1/c", "property": "band gap", "method": {"name": "HSE06, without phonons or spin–orbit coupling, but for the values that name the coupling", "program": "dft", "known_error": ""}, "notes": ["HSE06's band edges were sought on its k-mesh, at points where the ground state's bands lie at or near their edges, and where its own levels pointed to a narrower gap. So a place that symmetry doesn't fix is usually taken from those bands, and is only rough.", "Coordinates of k are in the reciprocal axes of the conventional cell."], "caution": "The crystal's structure or ground state is in some doubt; see the notes after the results.", "structure": {"cell": {"a": 3.866, "b": 12.206, "c": 11.022, "beta": 100.57}, "sites": [["C", "4e", 0.0188, 0.0531, 0.0179], ["C", "4e", 0.2254, 0.0878, 0.1325], ["C", "4e", 0.278, 0.1918, 0.1731], ["C", "4e", 0.4206, 0.0107, 0.2277], ["C", "4e", 0.403, 0.5846, 0.1642], ["C", "4e", 0.5045, 0.2044, 0.2971], ["H", "4e", 0.1164, 0.6166, 0.5418], ["H", "4e", 0.1189, 0.5725, 0.145], ["H", "4e", 0.2413, 0.549, 0.7571], ["H", "4e", 0.2629, 0.7539, 0.2085], ["H", "4e", 0.3657, 0.2469, 0.3617], ["H", "4e", 0.3862, 0.0366, 0.8115], ["H", "4e", 0.5018, 0.0649, 0.4205], ["Cl", "4e", 0.1015, 0.1944, 0.5911]], "relaxed_in": "r²SCAN+rVV10", "starting_structure": "a measured one from the Crystallography Open Database"}, "values": {"band_gap_eV": 2.93, "gap_type": "indirect", "valence_top_at": "near k = (0.11, 0, 0.22)", "conduction_bottom_at": "zone-boundary point k = (0.5, 0, 0)", "least_direct_gap_eV": 3.06, "least_direct_gap_at": "zone-boundary point k = (0.5, 0, 0)", "band_gap_with_spin_orbit_eV": 2.93}, "ground_state": {"method": "r²SCAN+rVV10", "program": "dft", "energy_above_hull_meV_per_atom": 140, "band_gap_eV": 2.24, "magnetic_order": "none"}, "notes_on_the_results": {"notes": ["Spin–orbit coupling doesn't change the gap in r²SCAN on this structure, and so is taken not to change HSE06's.", "The remaining notes are on the crystal's structure and ground state.", "Its volume ends 10% smaller and its cell's a ends 7% shorter than in the measured structure from which it began. The calculation leaves out thermal and zero-point expansion."]}, "run_times": {"this_property": ["HSE06 single point with band energies (56 atoms, 20 k-points, bands at 7 k-points): 27 s on 32 vCPUs (Intel Xeon).", "r²SCAN single point, 2 runs (56 atoms): 10 s (20 k-points) and 24 s (90 k-points) on 16 vCPUs (Intel Xeon).", "r²SCAN single point with band energies, 2 runs (56 atoms, 20 k-points): 12 s (bands at 73 k-points) and 15 s (bands at 28 k-points) on 16 vCPUs.", "r²SCAN+SOC single point with band energies (56 atoms, 20 k-points, with a search for the band edges over many further k-points): 27 s on 16 vCPUs (Intel Xeon).", "Together these used 38 vCPU-minutes.", "Of these, the runs added for a study of the band edges with spin–orbit coupling (methods run: r²SCAN, r²SCAN+SOC) used 23 vCPU-minutes.", "A calculation may also rest on runs that weren't added for it."]}}